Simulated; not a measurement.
{"formula": "C12H12CoO6", "space_group": "P2_1/c", "property": "effective masses", "method": {"name": "r²SCAN+rVV10 without spin–orbit coupling or phonons, as the bare bands' conductivity masses, averaged over each edge's carriers at 300 K", "program": "The DFT code and BoltzTraP2 26.3.1", "known_error": "We have no test on magnets or on bands as narrow as its electrons' and holes', whose masses depend strongly on the functional, and whose real carriers often hop as small polarons."}, "notes": ["A carrier's mass is the harmonic mean over directions.", "The distance to the next band is the least at one k-point, among the states within 0.1 eV of the edge.", "A density-of-states mass is that of one band with both spins which would hold as many carriers.", "The moments are held in their order, which a real crystal may have lost at 300 K. Another order, even of nearly the same energy, can halve or double a heavy mass.", "Values are capped at 50 mₑ. A heavier mass is only rough, and the interpolation's noise can make it far too light.", "Coordinates of k are in the reciprocal axes of the conventional cell.", "The remaining notes are on the crystal's structure and ground state.", "Without a U, the gap in r²SCAN+rVV10 of a compound with moments on an open d shell can be several times too narrow.", "r²SCAN+rVV10 can choose the wrong magnetic order, or give one to a crystal that really has none."], "caution": "Some of these results are doubtful; see the notes after them.", "structure": {"cell": {"a": 12.81, "b": 6.241, "c": 7.226, "beta": 92.92}, "sites": [["Co", "2a", 0, 0, 0], ["H", "4e", 0.0731, 0.1216, 0.6245], ["H", "4e", 0.081, 0.1083, 0.4089], ["H", "4e", 0.2429, 0.0771, 0.1129], ["H", "4e", 0.297, 0.6094, 0.2086], ["H", "4e", 0.3657, 0.2169, 0.4623], ["H", "4e", 0.4592, 0.6549, 0.1498], ["C", "4e", 0.1453, 0.7499, 0.7531], ["C", "4e", 0.2532, 0.7424, 0.6939], ["C", "4e", 0.2941, 0.5618, 0.6264], ["C", "4e", 0.399, 0.535, 0.5641], ["C", "4e", 0.4251, 0.1594, 0.9792], ["C", "4e", 0.4763, 0.6941, 0.5836], ["O", "4e", 0.0764, 0.2084, 0.5131], ["O", "4e", 0.0881, 0.5829, 0.7377], ["O", "4e", 0.114, 0.5747, 0.3181]], "relaxed_in": "r²SCAN+rVV10", "starting_structure": "a measured one from the Crystallography Open Database"}, "values": {"electron_mass_mₑ": 3.8, "electron_masses_by_direction_mₑ": {"at 10° from a": 1.5, "at 10° from the normal to the ab plane": 14, "along b": 16}, "electron_density_of_states_mass_mₑ": 6.5, "effective_density_of_conduction_states_at_300_K_per_cm3": 4.2e+20, "conduction_bottom_at": "near k = (0.39, 0.25, −0.26)", "distance_to_the_next_conduction_band_of_its_spin_eV": 0.0, "distance_to_the_conduction_bottom_of_the_other_spin_eV": 0.07, "hole_mass_mₑ": 12, "hole_masses_by_direction_mₑ": {"along b": 7.8, "at 4° from c": 8.5, "at 4° from the normal to the bc plane": "over 50"}, "hole_density_of_states_mass_mₑ": 4.7, "effective_density_of_valence_states_at_300_K_per_cm3": 2.5e+20, "valence_top_at": "Γ", "distance_to_the_next_valence_band_of_its_spin_eV": 0.0, "distance_to_the_valence_top_of_the_other_spin_eV": 0.69}, "ground_state": {"method": "r²SCAN+rVV10", "program": "dft", "energy_above_hull_meV_per_atom": 164, "magnetic_order": "ferromagnetic", "kind_of_order_is_decided_in_this_method": false}, "notes_on_the_results": {"notes": ["The conduction band comes within 0.02 eV of its bottom at a point near k = (0.5, 0.27, 0) too.", "Holes, whose edge lies at Γ: 7.81 mₑ along b, 8.54 at 4° from c and 91 at 4° from the normal to the bc plane, with a harmonic mean of 11.7. Their density-of-states mass, that of one band with both spins which would hold as many carriers as all their valleys do, is 4.65 mₑ. At the edge's own wavevector, the next band of its spin lies 0.09 eV lower. Among the states within 0.1 eV of the edge, that vertical distance falls to zero. The other spin's edge lies about 0.69 eV lower.", "HSE06 puts the conduction bottom at zone-boundary point k = (0.5, 0.5, −0.5), so the electrons' masses may differ from these.", "The gap of these bands, 1.12 eV, is well under HSE06's, 2.88, but HSE06 can overstate the gaps of such compounds, so either may be the nearer.", "The remaining notes are on the crystal's structure and ground state.", "Its volume ends 6% smaller than in the measured structure from which it began.", "The magnetic order is undecided, since the lowest states are too close to rank with confidence."]}, "run_times": {"this_property": ["r²SCAN+rVV10 single point with band energies, 7 runs (62 atoms, 72 k-points, spin-polarised): from 49 s (bands at 1 k-point) to 3.4 min (bands at 320 k-points) on 16 vCPUs (AMD EPYC), summing to 15 min.", "BoltzTraP2, band interpolation and Boltzmann transport (62 atoms, 8 bands, 526 irreducible k-points): 13 s on 4 vCPUs (AMD EPYC).", "Together these used 3.9 vCPU-hours."]}}